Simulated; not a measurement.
{"formula": "FeAl", "space_group": "Pm-3m", "property": "the elastic constants, and the bulk, shear and Young's moduli", "method": {"name": "small strains, starting from the crystal as relaxed in rev-vdW-DF2", "program": "VASP 6.6.1", "run_in": "rev-vdW-DF2", "as_run": ["VASP strained the relaxed crystal, in rev-vdW-DF2."], "in_general": "The cell is strained slightly along each independent direction, its atoms are relaxed, and the elastic constants are read from the stresses, in the ground state's own method and magnetic order. The moduli are Hill's means for a dense polycrystal at 0 K. They say how a perfect crystal gives at first, and nothing of when it yields or breaks. Our DFT code, VASP or ABINIT gives the forces and stresses, and our own scripts fit the constants to them. Outside our DFT code they also relax the atoms, and they correct VASP's stress for its cutoff."}, "notes": ["VASP strained the relaxed crystal, in rev-vdW-DF2."], "values": {"bulk_modulus_in_GPa": 183, "shear_modulus_in_GPa": 103, "Young's_modulus_in_GPa": 260}, "structure": {"cell": {"a": 2.859}, "sites": [["Fe", "1a", 0, 0, 0], ["Al", "1b", 0.5, 0.5, 0.5]], "relaxed_in": "rev-vdW-DF2", "starting_structure": "a measured one from the Crystallography Open Database"}, "notes_on_the_results": {"notes": ["Elastic constants in GPa (atoms relaxed under strains of about 2%): C₁₁ = 267, C₁₂ = 141, C₄₄ = 143.", "A polycrystal, by Hill's mean: bulk modulus 183 GPa, shear modulus 103 GPa, Young's modulus 260 GPa, Poisson's ratio 0.26."]}, "run_times": {"this_calculation": ["The learned potential PET-OMat, finite-difference Hessian to precondition DFT's relaxation, 3 runs (2 atoms): 1 s each on 4 vCPUs (AMD EPYC), summing to 3 s.", "VASP, rev-vdW-DF2 relaxation in a fixed cell for the elastic constants, 3 runs (2 atoms, 28×28×28 k-mesh, spin-polarised, 1 step): 70 s to 6.5 min each on 16 vCPUs (AMD EPYC), summing to 12 min.", "Together these used 3.2 vCPU-hours."]}}